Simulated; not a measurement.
{"formula": "Mn4Co5Ga", "space_group": "P4/mmm", "property": "surface energy and work function", "of": {"face": "(0 0 1)", "termination": "half a plane of Ga, with Co at 1.41 Å beneath it as cut"}, "method": {"name": "r²SCAN on a slab", "program": "dft", "known_error": "In our r²SCAN tests on four faces of Fe and Ni, work functions were 0.25 to 1.0 eV too low, and Fe's mean surface energy matched measurement; other magnets' are untested."}, "notes": ["The slab was started in the crystal's magnetic order, and no other was tried at the face.", "The surface stress is rough: in our test on one face of a metal, it went from 0.8 to 1.9 N/m with the mesh and the thickness.", "The moments are sizes, for each element's outermost atoms, however deep those lie. Each is within a sphere whose radius is about 0.4 of its atom's shortest bond, so a change in that bond at the face changes the value by that alone.", "The cut leaves half of one plane on each side, and a face that ends in a whole plane can have very different values.", "The cut breaks 48.8 Co–Ga (2.47 Å), 12.2 Co–Co (2.83 Å), 12.2 Ga–Ga (2.86 Å) and 12.2 Mn–Ga (2.84 Å) bonds per nm², for the two new faces together.", "The slab is bare and stoichiometric. A learned potential (PET-OMat) chose its cut and starting positions, from which r²SCAN relaxed it. A reconstruction may have been missed, and no other thickness was tried.", "The remaining notes are on the crystal's structure and ground state.", "r²SCAN puts the magnetic metals Cr, Fe and Co too low in energy beside many of their compounds, so one that has been made can seem unstable, most of all where that element is among its competing phases.", "r²SCAN can give a metal moments that are too large, or that the real one lacks, and can choose the wrong order.", "r²SCAN's large moments on Mn made several metals' volumes over 5% too large in our tests."], "values": {"surface_energy_J_per_m2": 2.01, "work_function_eV": 4.4, "tensile_surface_stress_averaged_over_directions_N_per_m": 3.0, "outer_atoms_move_out_from_slab_middle_A": {"Ga": -0.17}, "moment_within_spheres_of_topmost_atoms_μB": {"Co": 1.82, "Mn": 3.3}, "their_moment_within_spheres_in_the_crystal_μB": {"Co": 1.13, "Mn": 3.15}}, "structure": {"cell": {"a": 2.862, "c": 14.148}, "sites": [["Mn", "2g", 0, 0, 0.0998], ["Mn", "2g", 0, 0, 0.2993], ["Co", "1c", 0.5, 0.5, 0], ["Co", "2h", 0.5, 0.5, 0.1993], ["Co", "2h", 0.5, 0.5, 0.4002], ["Ga", "1b", 0, 0, 0.5]], "relaxed_in": "r²SCAN", "starting_structure": "a calculated one from the Alexandria database", "slab": {"atoms": 40, "thickness_A": 28.3, "surface_cell": {"a": 2.86, "b": 5.72, "gamma": 90.0}}}, "ground_state": {"method": "r²SCAN", "program": "dft", "energy_above_hull_meV_per_atom": 60, "magnetic_order": "antiferromagnetic"}, "notes_on_the_results": {"notes": ["Another cut of this face gives 2.19 J/m², as the mean of its two sides."]}, "run_times": {"this_property": ["The learned potential PET-OMat, first guess at the structure, which DFT may not use (20 atoms): 10 s on 4 vCPUs (Intel Xeon).", "The learned potential PET-OMat, screening and relaxations of candidate slabs, 3 runs (at most 96 atoms): from 35 s (1 face) to 86 s (6 faces) on 16 vCPUs, summing to 2.7 min.", "r²SCAN relaxation in a fixed cell (20 atoms, 169 k-points, spin-polarised, cell with vacuum, 4 steps): 89 s on 4 vCPUs (Intel Xeon 6975P-C).", "r²SCAN relaxation in a fixed cell (40 atoms, 91 k-points, spin-polarised, cell with vacuum, 7 steps): 3.2 min on 16 vCPUs (AMD EPYC).", "r²SCAN single point (20 atoms, 361 k-points, spin-polarised, cell with vacuum): 4.2 min on 4 vCPUs (Intel Xeon Platinum 8488C).", "r²SCAN single point, 3 runs (spin-polarised): from 19 s (20 atoms, 1,083 k-points) to 3.9 min (40 atoms, 190 k-points, cell with vacuum) on 16 vCPUs (AMD EPYC), summing to 5.6 min.", "r²SCAN single point, 2 runs (20 atoms, spin-polarised): 5 s (874 k-points) and 5 s (912 k-points) on one H100 GPU.", "r²SCAN relaxation in a fixed cell, 2 runs (80 atoms, 26 k-points, spin-polarised, cell with vacuum): 7.0 min (8 steps) and 13 min (7 steps) on 16 vCPUs.", "r²SCAN single point, 2 runs (80 atoms, 38 k-points, spin-polarised, cell with vacuum): 3.2 to 16 min each on 16 vCPUs.", "Together these used 14 vCPU-hours and 10 s of an H100.", "These runs were for 4 cuts of its faces together."]}}